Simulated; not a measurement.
{"material": "monolayer SnSe₂ on Ru(10-11)", "family": "contacts to monolayer semiconductors", "design": {"channel": "SnSe2", "contact": "Ru", "face": "(10-11)"}, "system": "monolayer SnSe₂ on Ru(10-11)", "channel": "SnSe₂", "contact": "Ru", "contact_structure": "hcp", "contact_face": "(10-11)", "method": "One unstrained sheet on a slab of the contact, relaxed in r²SCAN+rVV10 by our DFT code, with 0.1 eV of Gaussian smearing, from a structure that the learned potential PET-MAD had chosen and relaxed. The free sheet's HSE06 band edges, with spin–orbit shifts from r²SCAN in VASP, are placed by the electrostatic potential at the sheet's innermost atoms. The values are the cells' weighted mean.", "check_against_measurements": {"summary": "Against published spectra of 18 monolayers on clean conductors (such as those of Bruix et al.), hole barriers were 0.20 eV off (root mean square, and 0.64 at worst), and the change from one channel to another 0.13 eV off, while three monolayer transistors' electron barriers (Xing et al. and Liu et al.) were 0.16 to 0.63 eV under the calculated ones. The change from one contact to another is much less sure: in those spectra it was 0.23 eV off, no better than predicting no change (0.20), and in devices, mostly of thicker flakes that were calculated as one sheet, it was 0.34 eV off against 0.42, a gain that rests on one laboratory's series, with only 5 of 14 large calculated changes measured at half their size or more. One more measured contact gave no result, as its relaxation didn't settle. A later comparison, with one spectrum each of MoSSe, WSSe, PtTe₂, phosphorene, arsenene and PbI₂ (such as that of Sakano et al.), was worse: their hole barriers were 0.38 eV off (0.73 for phosphorene), and a change of channel 0.41 eV, against 0.73 for predicting none. Beyond those, only the dichalcogenides of Mo and W, PtSe₂, InSe and GaSe were compared. The other properties, the metallic compounds and most of the other contacts weren't.", "properties": {"electron barrier": {"bar": "missed, with an error of 0.23 eV in a change of contact in spectra, against 0.20 for predicting no change, though it met the bar in devices and, over all the spectra, for a change of channel", "least_change_taken_as_resolved": "0.45 eV"}, "hole barrier": {"bar": "missed, with an error of 0.23 eV in a change of contact in spectra, against 0.20 for predicting no change, though it met the bar in devices and, over all the spectra, for a change of channel", "least_change_taken_as_resolved": "0.45 eV"}}, "failed": {"a barrier's change between two contacts, against spectra": "an error in a change of 0.23 eV, against a bar of 0.40 and 0.20 for predicting no change, though it beat that against devices"}}, "limits": "This is an ideal, clean and static contact to an undoped sheet, unlike a metal that is evaporated straight onto one. The free sheet's edges are moved rigidly, which leaves out the contact's screening of the gap and the mixing of their states. Barriers read from transistors can be far lower. Only pure Fe, Co and Ni have spin, and no charge density wave is looked for, though a contact's free top layer can relax into one. The sheet can shift one thin slab's work function by up to about 0.3 eV.", "caution": "Some of these results are doubtful; see the notes after them.", "definitions": "The electron barrier is the sheet's conduction edge less the Fermi level, and the hole barrier the Fermi level less its valence edge. The spacing is between the two facing planes of atoms. The work of separation parts the two without letting either relax.", "free_sheet": {"structure": "1T", "lattice_A": [3.816, 3.816], "ionisation_energy_eV": 6.482, "electron_affinity_eV": 5.047}, "values": {"electron_barrier_eV": 0.351, "hole_barrier_eV": 1.084, "work_function_of_slab_underside_eV": 5.006, "vacuum_level_change_on_adding_sheet_eV": 0.373, "rigid_work_of_separation_J_per_m2": 5.804, "spacing_between_outer_planes_A": 1.653}, "cells": [{"contact_thickness": "10 planes", "contact_strains": [0.0315, 0.0014], "area_A2": 189.18, "weight": 0.5, "values": {"electron_barrier_eV": 0.378, "hole_barrier_eV": 1.057, "work_function_of_slab_underside_eV": 5.004, "vacuum_level_change_on_adding_sheet_eV": 0.404, "rigid_work_of_separation_J_per_m2": 5.888, "spacing_between_outer_planes_A": 1.665}, "largest_force_eV_per_A": 0.036, "structure_from_learned_potential": {"cell_A": [[-5.724, -9.915, 0.0], [13.357, -9.915, 0.0], [0.0, 0.0, 29.053]], "symbols": ["Sn", "Se", "Se", "Sn", "Se", "Se", "Sn", "Se", "Se", "Sn", "Se", "Se", "Sn", "Se", "Se", "Sn", "Se", "Se", "Sn", "Se", "Se", "Sn", "Se", "Se", "Sn", "Se", "Se", "Sn", "Se", "Se", "Sn", "Se", "Se", "Sn", "Se", "Se", "Sn", "Se", "Se", "Sn", "Se", "Se", "Sn", "Se", "Se", "Ru", "Ru", "Ru", "Ru", "Ru", "Ru", "Ru", "Ru", "Ru", "Ru", "Ru", "Ru", "Ru", "Ru", "Ru", "Ru", "Ru", "Ru", "Ru", "Ru", "Ru", "Ru", "Ru", "Ru", "Ru", "Ru", "Ru", "Ru", "Ru", "Ru", "Ru", "Ru", "Ru", "Ru", "Ru", "Ru", "Ru", "Ru", "Ru", "Ru", "Ru", "Ru", "Ru", "Ru", "Ru", "Ru", "Ru", "Ru", "Ru", "Ru", "Ru", "Ru", "Ru", "Ru", "Ru", "Ru", "Ru", "Ru", "Ru", "Ru", "Ru", "Ru", "Ru", "Ru", "Ru", "Ru", "Ru", "Ru", "Ru", "Ru", "Ru", "Ru", "Ru", "Ru", "Ru", "Ru", "Ru", "Ru", "Ru", "Ru", "Ru", "Ru", "Ru", "Ru", "Ru", "Ru", "Ru", "Ru", "Ru", "Ru", "Ru", "Ru", "Ru", "Ru", "Ru", "Ru", "Ru", "Ru", "Ru", "Ru", "Ru", "Ru", "Ru", "Ru", "Ru", "Ru", "Ru", "Ru", "Ru", "Ru", "Ru", "Ru", "Ru", "Ru", "Ru", "Ru", "Ru", "Ru", "Ru", "Ru", "Ru", "Ru", "Ru", "Ru", "Ru", "Ru", "Ru", "Ru", "Ru", "Ru", "Ru", "Ru", "Ru", "Ru", "Ru", "Ru", "Ru", "Ru", "Ru", "Ru"], "positions_A": [[7.562, -30.472, 20.207], [7.497, -28.308, 21.811], [8.977, -29.212, 17.203], [5.698, -27.02, 20.271], [5.614, -24.935, 22.01], [7.48, -26.196, 16.866], [3.768, -23.919, 20.329], [3.773, -21.531, 21.555], [5.922, -22.869, 17.001], [13.248, -33.756, 20.362], [13.272, -31.488, 21.79], [15.37, -33.508, 17.088], [11.341, -30.407, 20.263], [11.389, -28.24, 21.868], [13.875, -28.996, 17.141], [9.445, -27.078, 20.421], [9.431, -24.922, 22.053], [10.539, -26.291, 16.836], [7.536, -23.961, 20.402], [7.518, -21.561, 21.603], [9.156, -22.871, 16.996], [5.67, -20.539, 19.911], [5.618, -18.297, 21.412], [7.669, -18.384, 17.043], [15.102, -30.536, 20.02], [15.162, -28.25, 21.438], [17.104, -29.213, 17.221], [13.121, -27.058, 20.165], [13.249, -24.917, 21.816], [15.445, -26.184, 16.822], [11.246, -23.918, 20.316], [11.283, -21.598, 21.673], [12.985, -23.602, 17.086], [9.436, -20.541, 20.006], [9.397, -18.322, 21.543], [11.516, -19.299, 17.209], [7.562, -16.961, 20.12], [7.543, -14.944, 21.939], [10.2, -16.279, 16.815], [17.049, -26.951, 20.024], [17.053, -24.968, 21.884], [18.558, -26.17, 16.819], [15.191, -23.836, 20.301], [15.172, -21.617, 21.818], [17.069, -22.827, 16.979], [-3.024, -9.987, 15.258], [-0.253, -9.961, 15.414], [-1.554, -4.99, 15.433], [3.672, -14.888, 15.436], [2.524, -9.967, 15.256], [1.291, -4.992, 15.447], [-0.001, -0.074, 15.251], [6.46, -14.854, 15.326], [5.129, -9.968, 15.24], [4.043, -4.959, 15.337], [9.037, -14.848, 15.311], [7.895, -9.953, 15.423], [6.62, -4.945, 15.308], [10.659, -9.978, 15.259], [2.658, -2.686, 14.938], [-0.354, -12.587, 14.962], [-1.617, -7.691, 15.259], [9.338, -7.675, 15.275], [2.378, -12.593, 14.97], [1.204, -7.691, 15.245], [-0.092, -2.7, 15.13], [6.334, -17.604, 15.062], [5.078, -12.596, 14.981], [3.881, -7.67, 14.964], [-4.339, -7.69, 15.066], [7.807, -12.577, 14.964], [6.553, -7.698, 15.096], [10.526, -12.595, 14.935], [1.331, -1.148, 13.352], [-1.667, -11.063, 13.352], [-2.894, -6.106, 13.352], [8.01, -6.106, 13.352], [1.059, -11.063, 13.352], [-0.168, -6.106, 13.352], [11.962, -11.063, 13.352], [5.011, -16.021, 13.352], [3.785, -11.063, 13.352], [2.558, -6.106, 13.352], [7.737, -16.021, 13.352], [6.51, -11.063, 13.352], [5.284, -6.106, 13.352], [9.236, -11.063, 13.352], [1.258, -3.819, 13.018], [3.984, -3.819, 13.018], [-2.967, -8.776, 13.018], [7.936, -8.776, 13.018], [0.985, -13.733, 13.018], [-0.241, -8.776, 13.018], [-1.468, -3.819, 13.018], [10.662, -8.776, 13.018], [3.711, -13.733, 13.018], [2.485, -8.776, 13.018], [7.664, -18.691, 13.018], [6.437, -13.733, 13.018], [5.21, -8.776, 13.018], [9.163, -13.733, 13.018], [-0.063, -2.297, 11.31], [2.663, -2.297, 11.31], [9.068, -17.169, 11.31], [6.615, -7.254, 11.31], [-0.336, -12.212, 11.31], [-1.562, -7.254, 11.31], [10.568, -12.212, 11.31], [9.341, -7.254, 11.31], [2.39, -12.212, 11.31], [1.164, -7.254, 11.31], [6.343, -17.169, 11.31], [5.116, -12.212, 11.31], [3.889, -7.254, 11.31], [7.842, -12.212, 11.31], [-0.137, -4.967, 10.982], [2.589, -4.967, 10.982], [-4.362, -9.924, 10.982], [6.542, -9.924, 10.982], [5.315, -4.967, 10.982], [-1.636, -9.924, 10.982], [-2.862, -4.967, 10.982], [9.268, -9.924, 10.982], [2.317, -14.882, 10.982], [1.09, -9.924, 10.982], [11.994, -9.924, 10.982], [5.043, -14.882, 10.982], [3.816, -9.924, 10.982], [7.768, -14.882, 10.982], [-1.458, -3.445, 9.242], [1.268, -3.445, 9.242], [7.674, -18.318, 9.242], [5.221, -8.403, 9.242], [3.994, -3.445, 9.242], [-2.957, -8.403, 9.242], [9.173, -13.36, 9.242], [7.946, -8.403, 9.242], [0.996, -13.36, 9.242], [-0.231, -8.403, 9.242], [10.672, -8.403, 9.242], [3.722, -13.36, 9.242], [2.495, -8.403, 9.242], [6.447, -13.36, 9.242], [-1.531, -6.116, 8.936], [1.195, -6.116, 8.936], [-0.032, -1.158, 8.936], [5.147, -11.073, 8.936], [3.921, -6.116, 8.936], [-3.03, -11.073, 8.936], [9.1, -16.03, 8.936], [7.873, -11.073, 8.936], [6.646, -6.116, 8.936], [-0.304, -11.073, 8.936], [10.599, -11.073, 8.936], [3.648, -16.03, 8.936], [2.421, -11.073, 8.936], [6.374, -16.03, 8.936], [10.504, -14.509, 7.28], [-0.126, -4.594, 7.28], [12.004, -9.551, 7.28], [3.826, -9.551, 7.28], [2.6, -4.594, 7.28], [-4.351, -9.551, 7.28], [7.779, -14.509, 7.28], [6.552, -9.551, 7.28], [5.325, -4.594, 7.28], [-1.626, -9.551, 7.28], [9.278, -9.551, 7.28], [2.327, -14.509, 7.28], [1.1, -9.551, 7.28], [5.053, -14.509, 7.28], [-2.926, -7.264, 7.0], [-0.2, -7.264, 7.0], [11.93, -12.221, 7.0], [3.753, -12.221, 7.0], [2.526, -7.264, 7.0], [1.3, -2.307, 7.0], [7.705, -17.179, 7.0], [6.479, -12.221, 7.0], [5.252, -7.264, 7.0], [-1.699, -12.221, 7.0], [9.204, -12.221, 7.0], [7.978, -7.264, 7.0], [1.027, -12.221, 7.0], [4.979, -17.179, 7.0]]}, "structure_after_dft": {"cell_A": [[-5.724, -9.915, 0.0], [13.357, -9.915, 0.0], [0.0, 0.0, 29.053]], "symbols": ["Sn", "Se", "Se", "Sn", "Se", "Se", "Sn", "Se", "Se", "Sn", "Se", "Se", "Sn", "Se", "Se", "Sn", "Se", "Se", "Sn", "Se", "Se", "Sn", "Se", "Se", "Sn", "Se", "Se", "Sn", "Se", "Se", "Sn", "Se", "Se", "Sn", "Se", "Se", "Sn", "Se", "Se", "Sn", "Se", "Se", "Sn", "Se", "Se", "Ru", "Ru", "Ru", "Ru", "Ru", "Ru", "Ru", "Ru", "Ru", "Ru", "Ru", "Ru", "Ru", "Ru", "Ru", "Ru", "Ru", "Ru", "Ru", "Ru", "Ru", "Ru", "Ru", "Ru", "Ru", "Ru", "Ru", "Ru", "Ru", "Ru", "Ru", "Ru", "Ru", "Ru", "Ru", "Ru", "Ru", "Ru", "Ru", "Ru", "Ru", "Ru", "Ru", "Ru", "Ru", "Ru", "Ru", "Ru", "Ru", "Ru", "Ru", "Ru", "Ru", "Ru", "Ru", "Ru", "Ru", "Ru", "Ru", "Ru", "Ru", "Ru", "Ru", "Ru", "Ru", "Ru", "Ru", "Ru", "Ru", "Ru", "Ru", "Ru", "Ru", "Ru", "Ru", "Ru", "Ru", "Ru", "Ru", "Ru", "Ru", "Ru", "Ru", "Ru", "Ru", "Ru", "Ru", "Ru", "Ru", "Ru", "Ru", "Ru", "Ru", "Ru", "Ru", "Ru", "Ru", "Ru", "Ru", "Ru", "Ru", "Ru", "Ru", "Ru", "Ru", "Ru", "Ru", "Ru", "Ru", "Ru", "Ru", "Ru", "Ru", "Ru", "Ru", "Ru", "Ru", "Ru", "Ru", "Ru", "Ru", "Ru", "Ru", "Ru", "Ru", "Ru", "Ru", "Ru", "Ru", "Ru", "Ru", "Ru", "Ru", "Ru", "Ru", "Ru", "Ru", "Ru", "Ru", "Ru"], "positions_A": [[7.456, -30.472, 20.11], [7.5, -28.314, 21.743], [8.98, -29.17, 17.172], [5.623, -27.021, 20.298], [5.61, -24.905, 22.003], [7.489, -26.153, 16.868], [3.774, -23.878, 20.311], [3.734, -21.499, 21.568], [5.916, -22.899, 16.981], [13.249, -33.778, 20.195], [13.22, -31.452, 21.54], [15.378, -33.528, 17.078], [11.319, -30.402, 19.932], [11.36, -28.216, 21.521], [13.859, -28.947, 17.126], [9.322, -27.026, 20.228], [9.41, -24.933, 21.952], [10.569, -26.284, 16.832], [7.495, -23.901, 20.352], [7.502, -21.559, 21.685], [9.161, -22.89, 16.983], [5.684, -20.514, 19.976], [5.592, -18.283, 21.508], [7.696, -18.387, 17.037], [15.156, -30.56, 19.862], [15.082, -28.228, 21.237], [17.106, -29.158, 17.176], [13.11, -26.963, 19.885], [13.235, -24.893, 21.635], [15.444, -26.165, 16.809], [11.184, -23.837, 20.235], [11.278, -21.594, 21.721], [12.983, -23.628, 17.079], [9.406, -20.497, 20.097], [9.378, -18.303, 21.692], [11.518, -19.253, 17.172], [7.559, -16.977, 20.202], [7.508, -14.871, 21.901], [10.187, -16.262, 16.807], [17.097, -26.969, 19.972], [17.018, -24.912, 21.742], [18.58, -26.139, 16.807], [15.174, -23.834, 20.085], [15.192, -21.591, 21.576], [17.083, -22.86, 16.975], [-3.036, -9.968, 15.253], [-0.254, -9.964, 15.414], [-1.56, -5.006, 15.424], [3.662, -14.898, 15.437], [2.534, -9.948, 15.247], [1.297, -4.996, 15.433], [-0.001, -0.061, 15.246], [6.48, -14.845, 15.31], [5.133, -9.956, 15.238], [4.055, -4.954, 15.318], [9.024, -14.843, 15.298], [7.888, -9.947, 15.425], [6.602, -4.95, 15.296], [10.668, -9.96, 15.251], [2.655, -2.665, 14.944], [-0.356, -12.572, 14.98], [-1.616, -7.681, 15.21], [9.344, -7.666, 15.215], [2.395, -12.575, 14.976], [1.205, -7.676, 15.22], [-0.096, -2.679, 15.152], [6.369, -17.569, 15.069], [5.068, -12.578, 14.984], [3.909, -7.64, 14.981], [-4.362, -7.655, 15.07], [7.808, -12.559, 14.981], [6.55, -7.677, 15.087], [10.542, -12.575, 14.93], [1.331, -1.148, 13.362], [-1.667, -11.063, 13.362], [-2.894, -6.106, 13.362], [8.01, -6.106, 13.362], [1.059, -11.063, 13.362], [-0.168, -6.106, 13.362], [11.962, -11.063, 13.362], [5.011, -16.021, 13.362], [3.785, -11.063, 13.362], [2.558, -6.106, 13.362], [7.737, -16.021, 13.362], [6.51, -11.063, 13.362], [5.284, -6.106, 13.362], [9.236, -11.063, 13.362], [1.258, -3.819, 13.022], [3.984, -3.819, 13.022], [-2.967, -8.776, 13.022], [7.936, -8.776, 13.022], [0.985, -13.733, 13.022], [-0.241, -8.776, 13.022], [-1.468, -3.819, 13.022], [10.662, -8.776, 13.022], [3.711, -13.733, 13.022], [2.485, -8.776, 13.022], [7.664, -18.691, 13.022], [6.437, -13.733, 13.022], [5.21, -8.776, 13.022], [9.163, -13.733, 13.022], [-0.063, -2.297, 11.327], [2.663, -2.297, 11.327], [9.068, -17.169, 11.327], [6.615, -7.254, 11.327], [-0.336, -12.212, 11.327], [-1.562, -7.254, 11.327], [10.568, -12.212, 11.327], [9.341, -7.254, 11.327], [2.39, -12.212, 11.327], [1.164, -7.254, 11.327], [6.343, -17.169, 11.327], [5.116, -12.212, 11.327], [3.889, -7.254, 11.327], [7.842, -12.212, 11.327], [-0.137, -4.967, 10.995], [2.589, -4.967, 10.995], [-4.362, -9.924, 10.995], [6.542, -9.924, 10.995], [5.315, -4.967, 10.995], [-1.636, -9.924, 10.995], [-2.862, -4.967, 10.995], [9.268, -9.924, 10.995], [2.317, -14.882, 10.995], [1.09, -9.924, 10.995], [11.994, -9.924, 10.995], [5.043, -14.882, 10.995], [3.816, -9.924, 10.995], [7.768, -14.882, 10.995], [-1.458, -3.445, 9.274], [1.268, -3.445, 9.274], [7.674, -18.318, 9.274], [5.221, -8.403, 9.274], [3.994, -3.445, 9.274], [-2.957, -8.403, 9.274], [9.173, -13.36, 9.274], [7.946, -8.403, 9.274], [0.996, -13.36, 9.274], [-0.231, -8.403, 9.274], [10.672, -8.403, 9.274], [3.722, -13.36, 9.274], [2.495, -8.403, 9.274], [6.447, -13.36, 9.274], [-1.531, -6.116, 8.947], [1.195, -6.116, 8.947], [-0.032, -1.158, 8.947], [5.147, -11.073, 8.947], [3.921, -6.116, 8.947], [-3.03, -11.073, 8.947], [9.1, -16.03, 8.947], [7.873, -11.073, 8.947], [6.646, -6.116, 8.947], [-0.304, -11.073, 8.947], [10.599, -11.073, 8.947], [3.648, -16.03, 8.947], [2.421, -11.073, 8.947], [6.374, -16.03, 8.947], [10.504, -14.509, 7.318], [-0.126, -4.594, 7.318], [12.004, -9.551, 7.318], [3.826, -9.551, 7.318], [2.6, -4.594, 7.318], [-4.351, -9.551, 7.318], [7.779, -14.509, 7.318], [6.552, -9.551, 7.318], [5.325, -4.594, 7.318], [-1.626, -9.551, 7.318], [9.278, -9.551, 7.318], [2.327, -14.509, 7.318], [1.1, -9.551, 7.318], [5.053, -14.509, 7.318], [-2.926, -7.264, 7.041], [-0.2, -7.264, 7.041], [11.93, -12.221, 7.041], [3.753, -12.221, 7.041], [2.526, -7.264, 7.041], [1.3, -2.307, 7.041], [7.705, -17.179, 7.041], [6.479, -12.221, 7.041], [5.252, -7.264, 7.041], [-1.699, -12.221, 7.041], [9.204, -12.221, 7.041], [7.978, -7.264, 7.041], [1.027, -12.221, 7.041], [4.979, -17.179, 7.041]]}}, {"contact_thickness": "12 planes", "contact_strains": [0.0315, 0.0014], "area_A2": 189.18, "weight": 0.5, "values": {"electron_barrier_eV": 0.323, "hole_barrier_eV": 1.112, "work_function_of_slab_underside_eV": 5.008, "vacuum_level_change_on_adding_sheet_eV": 0.342, "rigid_work_of_separation_J_per_m2": 5.719, "spacing_between_outer_planes_A": 1.641}, "largest_force_eV_per_A": 0.01, "structure_from_learned_potential": {"cell_A": [[-5.724, -9.915, 0.0], [13.357, -9.915, 0.0], [0.0, 0.0, 30.762]], "symbols": ["Sn", "Se", "Se", "Sn", "Se", "Se", "Sn", "Se", "Se", "Sn", "Se", "Se", "Sn", "Se", "Se", "Sn", "Se", "Se", "Sn", "Se", "Se", "Sn", "Se", "Se", "Sn", "Se", "Se", "Sn", "Se", "Se", "Sn", "Se", "Se", "Sn", "Se", "Se", "Sn", "Se", "Se", "Sn", "Se", "Se", "Sn", "Se", "Se", "Ru", "Ru", "Ru", "Ru", "Ru", "Ru", "Ru", "Ru", "Ru", "Ru", "Ru", "Ru", "Ru", "Ru", "Ru", "Ru", "Ru", "Ru", "Ru", "Ru", "Ru", "Ru", "Ru", "Ru", "Ru", "Ru", "Ru", "Ru", "Ru", "Ru", "Ru", "Ru", "Ru", "Ru", "Ru", "Ru", "Ru", "Ru", "Ru", "Ru", "Ru", "Ru", "Ru", "Ru", "Ru", "Ru", "Ru", "Ru", "Ru", "Ru", "Ru", "Ru", "Ru", "Ru", "Ru", "Ru", "Ru", "Ru", "Ru", "Ru", "Ru", "Ru", "Ru", "Ru", "Ru", "Ru", "Ru", "Ru", "Ru", "Ru", "Ru", "Ru", "Ru", "Ru", "Ru", "Ru", "Ru", "Ru", "Ru", "Ru", "Ru", "Ru", "Ru", "Ru", "Ru", "Ru", "Ru", "Ru", "Ru", "Ru", "Ru", "Ru", "Ru", "Ru", "Ru", "Ru", "Ru", "Ru", "Ru", "Ru", "Ru", "Ru", "Ru", "Ru", "Ru", "Ru", "Ru", "Ru", "Ru", "Ru", "Ru", "Ru", "Ru", "Ru", "Ru", "Ru", "Ru", "Ru", "Ru", "Ru", "Ru", "Ru", "Ru", "Ru", "Ru", "Ru", "Ru", "Ru", "Ru", "Ru", "Ru", "Ru", "Ru", "Ru", "Ru", "Ru", "Ru", "Ru", "Ru", "Ru", "Ru", "Ru", "Ru", "Ru", "Ru", "Ru", "Ru", "Ru", "Ru", "Ru", "Ru", "Ru", "Ru", "Ru", "Ru", "Ru", "Ru", "Ru", "Ru", "Ru", "Ru", "Ru", "Ru", "Ru", "Ru", "Ru", "Ru", "Ru"], "positions_A": [[4.813, -25.716, 21.779], [4.768, -23.509, 23.353], [7.351, -24.093, 19.186], [2.853, -22.273, 21.949], [2.86, -20.24, 23.762], [4.878, -21.684, 19.267], [0.938, -19.28, 22.134], [0.944, -16.914, 23.379], [3.27, -18.569, 19.133], [10.563, -29.039, 22.186], [10.492, -26.832, 23.731], [12.989, -27.933, 19.042], [8.624, -25.756, 22.111], [8.58, -23.58, 23.68], [10.208, -26.146, 18.823], [6.796, -22.314, 22.078], [6.712, -20.16, 23.743], [8.802, -21.268, 18.832], [4.763, -19.304, 22.101], [4.679, -16.865, 23.163], [6.539, -18.553, 19.147], [2.727, -15.929, 21.533], [2.816, -13.684, 23.042], [4.826, -15.002, 19.342], [12.274, -25.828, 21.947], [12.474, -23.526, 23.322], [13.155, -24.073, 19.187], [10.392, -22.448, 22.024], [10.49, -20.288, 23.634], [11.83, -21.256, 18.832], [8.592, -19.215, 22.052], [8.631, -16.882, 23.368], [10.408, -17.888, 19.014], [6.729, -15.86, 21.727], [6.667, -13.709, 23.32], [8.022, -14.225, 19.202], [4.836, -12.414, 21.826], [4.767, -10.433, 23.725], [6.648, -11.373, 18.825], [14.25, -22.269, 21.729], [14.291, -20.254, 23.568], [16.881, -21.416, 18.832], [12.356, -19.182, 22.036], [12.315, -16.916, 23.485], [14.361, -18.913, 19.178], [-3.018, -9.931, 17.452], [-0.239, -9.93, 17.341], [-1.55, -4.988, 17.301], [3.633, -14.909, 17.324], [2.383, -9.958, 17.368], [1.196, -4.977, 17.368], [-0.059, 0.007, 17.334], [6.42, -14.925, 17.478], [5.162, -9.968, 17.454], [3.995, -4.968, 17.383], [9.204, -14.916, 17.286], [7.958, -9.943, 17.348], [6.75, -5.003, 17.29], [10.64, -9.89, 17.715], [2.646, -2.659, 17.148], [-0.325, -12.671, 17.123], [-1.599, -7.636, 17.017], [9.305, -7.647, 16.991], [2.378, -12.652, 17.008], [1.131, -7.661, 17.099], [-0.102, -2.735, 17.117], [6.323, -17.552, 16.997], [5.094, -12.609, 17.147], [3.878, -7.648, 17.114], [-4.308, -7.63, 17.01], [7.832, -12.688, 17.105], [6.59, -7.66, 17.01], [10.546, -12.584, 17.055], [1.331, -1.148, 15.389], [-1.667, -11.063, 15.389], [-2.894, -6.106, 15.389], [8.01, -6.106, 15.389], [1.059, -11.063, 15.389], [-0.168, -6.106, 15.389], [11.962, -11.063, 15.389], [5.011, -16.021, 15.389], [3.785, -11.063, 15.389], [2.558, -6.106, 15.389], [7.737, -16.021, 15.389], [6.51, -11.063, 15.389], [5.284, -6.106, 15.389], [9.236, -11.063, 15.389], [1.258, -3.819, 15.056], [3.984, -3.819, 15.056], [-2.967, -8.776, 15.056], [7.936, -8.776, 15.056], [0.985, -13.733, 15.056], [-0.241, -8.776, 15.056], [-1.468, -3.819, 15.056], [10.662, -8.776, 15.056], [3.711, -13.733, 15.056], [2.485, -8.776, 15.056], [7.664, -18.691, 15.056], [6.437, -13.733, 15.056], [5.21, -8.776, 15.056], [9.163, -13.733, 15.056], [-0.063, -2.297, 13.34], [2.663, -2.297, 13.34], [9.068, -17.169, 13.34], [6.615, -7.254, 13.34], [-0.336, -12.212, 13.34], [-1.562, -7.254, 13.34], [10.568, -12.212, 13.34], [9.341, -7.254, 13.34], [2.39, -12.212, 13.34], [1.164, -7.254, 13.34], [6.343, -17.169, 13.34], [5.116, -12.212, 13.34], [3.889, -7.254, 13.34], [7.842, -12.212, 13.34], [-0.137, -4.967, 13.0], [2.589, -4.967, 13.0], [-4.362, -9.924, 13.0], [6.542, -9.924, 13.0], [5.315, -4.967, 13.0], [-1.636, -9.924, 13.0], [-2.862, -4.967, 13.0], [9.268, -9.924, 13.0], [2.317, -14.882, 13.0], [1.09, -9.924, 13.0], [11.994, -9.924, 13.0], [5.043, -14.882, 13.0], [3.816, -9.924, 13.0], [7.768, -14.882, 13.0], [-1.458, -3.445, 11.322], [1.268, -3.445, 11.322], [7.674, -18.318, 11.322], [5.221, -8.403, 11.322], [3.994, -3.445, 11.322], [-2.957, -8.403, 11.322], [9.173, -13.36, 11.322], [7.946, -8.403, 11.322], [0.996, -13.36, 11.322], [-0.231, -8.403, 11.322], [10.672, -8.403, 11.322], [3.722, -13.36, 11.322], [2.495, -8.403, 11.322], [6.447, -13.36, 11.322], [-1.531, -6.116, 10.983], [1.195, -6.116, 10.983], [-0.032, -1.158, 10.983], [5.147, -11.073, 10.983], [3.921, -6.116, 10.983], [-3.03, -11.073, 10.983], [9.1, -16.03, 10.983], [7.873, -11.073, 10.983], [6.646, -6.116, 10.983], [-0.304, -11.073, 10.983], [10.599, -11.073, 10.983], [3.648, -16.03, 10.983], [2.421, -11.073, 10.983], [6.374, -16.03, 10.983], [10.504, -14.509, 9.24], [-0.126, -4.594, 9.24], [12.004, -9.551, 9.24], [3.826, -9.551, 9.24], [2.6, -4.594, 9.24], [-4.351, -9.551, 9.24], [7.779, -14.509, 9.24], [6.552, -9.551, 9.24], [5.325, -4.594, 9.24], [-1.626, -9.551, 9.24], [9.278, -9.551, 9.24], [2.327, -14.509, 9.24], [1.1, -9.551, 9.24], [5.053, -14.509, 9.24], [-2.926, -7.264, 8.936], [-0.2, -7.264, 8.936], [11.93, -12.221, 8.936], [3.753, -12.221, 8.936], [2.526, -7.264, 8.936], [1.3, -2.307, 8.936], [7.705, -17.179, 8.936], [6.479, -12.221, 8.936], [5.252, -7.264, 8.936], [-1.699, -12.221, 8.936], [9.204, -12.221, 8.936], [7.978, -7.264, 8.936], [1.027, -12.221, 8.936], [4.979, -17.179, 8.936], [9.11, -15.657, 7.281], [-1.521, -5.742, 7.281], [10.609, -10.7, 7.281], [2.432, -10.7, 7.281], [1.205, -5.742, 7.281], [-0.022, -0.785, 7.281], [6.384, -15.657, 7.281], [5.158, -10.7, 7.281], [3.931, -5.742, 7.281], [-3.02, -10.7, 7.281], [7.883, -10.7, 7.281], [6.657, -5.742, 7.281], [-0.294, -10.7, 7.281], [3.658, -15.657, 7.281], [-4.32, -8.412, 7.0], [-1.594, -8.412, 7.0], [10.536, -13.37, 7.0], [2.358, -13.37, 7.0], [1.132, -8.412, 7.0], [-0.095, -3.455, 7.0], [6.311, -18.327, 7.0], [5.084, -13.37, 7.0], [3.858, -8.412, 7.0], [2.631, -3.455, 7.0], [7.81, -13.37, 7.0], [6.583, -8.412, 7.0], [-0.368, -13.37, 7.0], [9.309, -8.412, 7.0]]}, "structure_after_dft": {"cell_A": [[-5.724, -9.915, 0.0], [13.357, -9.915, 0.0], [0.0, 0.0, 30.762]], "symbols": ["Sn", "Se", "Se", "Sn", "Se", "Se", "Sn", "Se", "Se", "Sn", "Se", "Se", "Sn", "Se", "Se", "Sn", "Se", "Se", "Sn", "Se", "Se", "Sn", "Se", "Se", "Sn", "Se", "Se", "Sn", "Se", "Se", "Sn", "Se", "Se", "Sn", "Se", "Se", "Sn", "Se", "Se", "Sn", "Se", "Se", "Sn", "Se", "Se", "Ru", "Ru", "Ru", "Ru", "Ru", "Ru", "Ru", "Ru", "Ru", "Ru", "Ru", "Ru", "Ru", "Ru", "Ru", "Ru", "Ru", "Ru", "Ru", "Ru", "Ru", "Ru", "Ru", "Ru", "Ru", "Ru", "Ru", "Ru", "Ru", "Ru", "Ru", "Ru", "Ru", "Ru", "Ru", "Ru", "Ru", "Ru", "Ru", "Ru", "Ru", "Ru", "Ru", "Ru", "Ru", "Ru", "Ru", "Ru", "Ru", "Ru", "Ru", "Ru", "Ru", "Ru", "Ru", "Ru", "Ru", "Ru", "Ru", "Ru", "Ru", "Ru", "Ru", "Ru", "Ru", "Ru", "Ru", "Ru", "Ru", "Ru", "Ru", "Ru", "Ru", "Ru", "Ru", "Ru", "Ru", "Ru", "Ru", "Ru", "Ru", "Ru", "Ru", "Ru", "Ru", "Ru", "Ru", "Ru", "Ru", "Ru", "Ru", "Ru", "Ru", "Ru", "Ru", "Ru", "Ru", "Ru", "Ru", "Ru", "Ru", "Ru", "Ru", "Ru", "Ru", "Ru", "Ru", "Ru", "Ru", "Ru", "Ru", "Ru", "Ru", "Ru", "Ru", "Ru", "Ru", "Ru", "Ru", "Ru", "Ru", "Ru", "Ru", "Ru", "Ru", "Ru", "Ru", "Ru", "Ru", "Ru", "Ru", "Ru", "Ru", "Ru", "Ru", "Ru", "Ru", "Ru", "Ru", "Ru", "Ru", "Ru", "Ru", "Ru", "Ru", "Ru", "Ru", "Ru", "Ru", "Ru", "Ru", "Ru", "Ru", "Ru", "Ru", "Ru", "Ru", "Ru", "Ru", "Ru", "Ru", "Ru", "Ru", "Ru", "Ru", "Ru", "Ru", "Ru"], "positions_A": [[4.859, -25.678, 21.965], [4.884, -23.61, 23.73], [7.346, -24.054, 19.127], [2.98, -22.39, 22.261], [2.93, -20.268, 23.945], [4.922, -21.749, 19.194], [1.139, -19.314, 22.157], [1.022, -16.99, 23.511], [3.237, -18.761, 19.144], [10.684, -29.089, 21.974], [10.586, -26.918, 23.582], [12.989, -27.95, 18.999], [8.663, -25.784, 22.063], [8.731, -23.673, 23.739], [10.23, -26.099, 18.783], [6.824, -22.387, 22.312], [6.839, -20.222, 23.946], [8.828, -21.29, 18.784], [4.875, -19.348, 22.311], [4.809, -16.935, 23.488], [6.606, -18.742, 19.141], [2.887, -15.922, 21.862], [2.928, -13.71, 23.42], [4.934, -16.061, 18.798], [12.454, -25.853, 21.948], [12.584, -23.572, 23.378], [13.145, -24.024, 19.124], [10.498, -22.574, 22.0], [10.613, -20.377, 23.578], [11.834, -21.242, 18.789], [8.622, -19.273, 22.138], [8.725, -16.969, 23.527], [10.402, -17.901, 18.983], [6.798, -15.888, 21.986], [6.772, -13.761, 23.649], [7.944, -14.134, 19.13], [4.952, -12.654, 21.99], [4.85, -10.469, 23.59], [6.62, -11.35, 18.778], [14.475, -22.41, 21.825], [14.409, -20.244, 23.435], [16.879, -21.465, 18.802], [12.409, -19.212, 21.938], [12.427, -17.014, 23.502], [14.371, -18.872, 19.106], [-3.015, -9.937, 17.426], [-0.214, -9.939, 17.293], [-1.537, -4.991, 17.254], [3.576, -14.866, 17.284], [2.377, -9.94, 17.319], [1.172, -4.985, 17.338], [-0.057, -0.021, 17.274], [6.474, -14.901, 17.349], [5.152, -9.959, 17.401], [4.008, -4.95, 17.343], [9.18, -14.907, 17.246], [7.962, -9.948, 17.289], [6.736, -4.994, 17.253], [10.646, -9.875, 17.66], [2.649, -2.649, 17.082], [-0.307, -12.658, 17.076], [-1.612, -7.633, 16.992], [9.291, -7.635, 17.063], [2.352, -12.622, 16.987], [1.129, -7.653, 17.042], [-0.126, -2.735, 17.08], [6.33, -17.555, 17.047], [5.086, -12.583, 17.085], [3.89, -7.64, 17.08], [-4.297, -7.633, 16.982], [7.854, -12.662, 17.07], [6.583, -7.636, 16.98], [10.542, -12.578, 17.002], [1.331, -1.148, 15.362], [-1.667, -11.063, 15.362], [-2.894, -6.106, 15.362], [8.01, -6.106, 15.362], [1.059, -11.063, 15.362], [-0.168, -6.106, 15.362], [11.962, -11.063, 15.362], [5.011, -16.021, 15.362], [3.785, -11.063, 15.362], [2.558, -6.106, 15.362], [7.737, -16.021, 15.362], [6.51, -11.063, 15.362], [5.284, -6.106, 15.362], [9.236, -11.063, 15.362], [1.258, -3.819, 15.023], [3.984, -3.819, 15.023], [-2.967, -8.776, 15.023], [7.936, -8.776, 15.023], [0.985, -13.733, 15.023], [-0.241, -8.776, 15.023], [-1.468, -3.819, 15.023], [10.662, -8.776, 15.023], [3.711, -13.733, 15.023], [2.485, -8.776, 15.023], [7.664, -18.691, 15.023], [6.437, -13.733, 15.023], [5.21, -8.776, 15.023], [9.163, -13.733, 15.023], [-0.063, -2.297, 13.322], [2.663, -2.297, 13.322], [9.068, -17.169, 13.322], [6.615, -7.254, 13.322], [-0.336, -12.212, 13.322], [-1.562, -7.254, 13.322], [10.568, -12.212, 13.322], [9.341, -7.254, 13.322], [2.39, -12.212, 13.322], [1.164, -7.254, 13.322], [6.343, -17.169, 13.322], [5.116, -12.212, 13.322], [3.889, -7.254, 13.322], [7.842, -12.212, 13.322], [-0.137, -4.967, 12.983], [2.589, -4.967, 12.983], [-4.362, -9.924, 12.983], [6.542, -9.924, 12.983], [5.315, -4.967, 12.983], [-1.636, -9.924, 12.983], [-2.862, -4.967, 12.983], [9.268, -9.924, 12.983], [2.317, -14.882, 12.983], [1.09, -9.924, 12.983], [11.994, -9.924, 12.983], [5.043, -14.882, 12.983], [3.816, -9.924, 12.983], [7.768, -14.882, 12.983], [-1.458, -3.445, 11.311], [1.268, -3.445, 11.311], [7.674, -18.318, 11.311], [5.221, -8.403, 11.311], [3.994, -3.445, 11.311], [-2.957, -8.403, 11.311], [9.173, -13.36, 11.311], [7.946, -8.403, 11.311], [0.996, -13.36, 11.311], [-0.231, -8.403, 11.311], [10.672, -8.403, 11.311], [3.722, -13.36, 11.311], [2.495, -8.403, 11.311], [6.447, -13.36, 11.311], [-1.531, -6.116, 10.975], [1.195, -6.116, 10.975], [-0.032, -1.158, 10.975], [5.147, -11.073, 10.975], [3.921, -6.116, 10.975], [-3.03, -11.073, 10.975], [9.1, -16.03, 10.975], [7.873, -11.073, 10.975], [6.646, -6.116, 10.975], [-0.304, -11.073, 10.975], [10.599, -11.073, 10.975], [3.648, -16.03, 10.975], [2.421, -11.073, 10.975], [6.374, -16.03, 10.975], [10.504, -14.509, 9.244], [-0.126, -4.594, 9.244], [12.004, -9.551, 9.244], [3.826, -9.551, 9.244], [2.6, -4.594, 9.244], [-4.351, -9.551, 9.244], [7.779, -14.509, 9.244], [6.552, -9.551, 9.244], [5.325, -4.594, 9.244], [-1.626, -9.551, 9.244], [9.278, -9.551, 9.244], [2.327, -14.509, 9.244], [1.1, -9.551, 9.244], [5.053, -14.509, 9.244], [-2.926, -7.264, 8.922], [-0.2, -7.264, 8.922], [11.93, -12.221, 8.922], [3.753, -12.221, 8.922], [2.526, -7.264, 8.922], [1.3, -2.307, 8.922], [7.705, -17.179, 8.922], [6.479, -12.221, 8.922], [5.252, -7.264, 8.922], [-1.699, -12.221, 8.922], [9.204, -12.221, 8.922], [7.978, -7.264, 8.922], [1.027, -12.221, 8.922], [4.979, -17.179, 8.922], [9.11, -15.657, 7.292], [-1.521, -5.742, 7.292], [10.609, -10.7, 7.292], [2.432, -10.7, 7.292], [1.205, -5.742, 7.292], [-0.022, -0.785, 7.292], [6.384, -15.657, 7.292], [5.158, -10.7, 7.292], [3.931, -5.742, 7.292], [-3.02, -10.7, 7.292], [7.883, -10.7, 7.292], [6.657, -5.742, 7.292], [-0.294, -10.7, 7.292], [3.658, -15.657, 7.292], [-4.32, -8.412, 7.016], [-1.594, -8.412, 7.016], [10.536, -13.37, 7.016], [2.358, -13.37, 7.016], [1.132, -8.412, 7.016], [-0.095, -3.455, 7.016], [6.311, -18.327, 7.016], [5.084, -13.37, 7.016], [3.858, -8.412, 7.016], [2.631, -3.455, 7.016], [7.81, -13.37, 7.016], [6.583, -8.412, 7.016], [-0.368, -13.37, 7.016], [9.309, -8.412, 7.016]]}}], "notes_on_the_results": {"notes": ["a bond in the sheet has changed by over 10%, so the barriers only say where the free sheet's edges would lie"]}, "run_times": ["starting structure from the learned potential PET-MAD, 2 runs (185 to 213 atoms): 259 to 442 s each on 16 vCPUs (AMD EPYC).", "r²SCAN+rVV10 relaxation in our DFT code, 3 runs (185 to 213 atoms): 1,710 to 5,877 s each on 60 vCPUs (AMD EPYC).", "r²SCAN+rVV10 single point in our DFT code, 2 runs (185 to 213 atoms): 360 to 560 s each on 60 vCPUs (Intel Xeon).", "r²SCAN+rVV10 single points on the whole and its two parts in our DFT code, 2 runs (185 to 213 atoms): 657 to 817 s each on 60 vCPUs (AMD EPYC, Intel Xeon)."]}